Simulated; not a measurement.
{"formula": "MgCuSi2As4", "space_group": "I-4", "property": "orbital make-up of the electronic states", "method": {"name": "r²SCAN, with Löwdin's projections of the states", "program": "our DFT code", "known_error": "In our tests on 61 crystals, our DFT code and VASP agreed within 0.05 eV on a centre and 1 point on a share nine times in ten, but another choice of orbitals often changes a share by 10 to 60% of itself, and typically moves a centre by 0.1 eV, or by 0.3 for an early metal's d and 0.7 for a metal's p."}, "notes": ["Our DFT code projects the states on free atoms' orbitals, made orthogonal by Löwdin's method, and our own script averages over energy, so counts and shares are approximate.", "A shell's centre is the mean energy of the middle 80% of its filled states, over all its element's atoms, and its marks are the means around their 10% and 90% points. Its count includes its share of the bonds, so a formally empty shell has one too.", "Energies are from the Fermi level, and states are counted down to −12 eV, or −17 for Si 3p, As 4s and As 4p. A shell may have gaps between its marks, so its centre is a mean and needn't be a level. Weight in a distant band can pull a mark far out, and the centre too.", "Densities of states are of both spins, and are converged to about 5%, except beside narrow peaks and in dips. Those at the Fermi level are averaged over about 0.1 eV, so beside a steep edge they take in its tail.", "The rest of the states lies in shells that aren't named, such as most elements' outer s, or in no orbital, as between the atoms. Most metals' empty p shells aren't projected on, so their neighbours' counts and shares take in part of that weight."], "structure": {"cell": {"a": 5.755, "c": 10.575}, "sites": [["Mg", "2a", 0, 0, 0], ["Cu", "2c", 0, 0.5, 0.25], ["Si", "2b", 0, 0, 0.5], ["Si", "2d", 0, 0.5, 0.75], ["As", "8g", 0.2315, 0.2354, 0.6331]], "relaxed_in": "r²SCAN", "starting_structure": "a calculated one from the Open Quantum Materials Database"}, "values": {"filled_shells": {"Cu 3d": {"electrons_per_atom": 9.7, "centre_eV": -2.5, "lower_mark_eV": -3.5, "upper_mark_eV": -1.1}, "Si 3p": {"electrons_per_atom": 2.4, "centre_eV": null, "lower_mark_eV": null, "upper_mark_eV": -1.6}, "As 4s": {"electrons_per_atom": 1.6, "centre_eV": -10.79, "lower_mark_eV": -12.6, "upper_mark_eV": -4.8}, "As 4p": {"electrons_per_atom": 3.9, "centre_eV": -2.8, "lower_mark_eV": -6.1, "upper_mark_eV": -0.5}}, "states_at_the_fermi_level_per_eV_per_atom": 0.65, "mean_states_per_eV_per_atom_in_ranges_from_the_fermi_level": {"−1.5 to 0 eV": 0.54, "−0.3 to 0 eV": 0.54, "0 to 0.3 eV": 0.4, "0 to 1.5 eV": 0.085}, "shares_at_the_fermi_level_percent": {"As 4p": 72, "Cu 3d": 16, "Si 3p": 4, "As 4s": 2, "the rest": 6}, "states_at_the_fermi_level_per_eV_per_atom_of_its_element": {"Cu 3d": 0.81, "Si 3p": 0.11, "As 4s": 0.025, "As 4p": 0.94}}, "ground_state": {"method": "r²SCAN", "program": "our DFT code", "energy_above_hull_meV_per_atom": 67, "magnetic_order": "none"}, "notes_on_the_results": {"notes": ["Part of Si 3p lies far down, among the s bands, which pull its lower mark down to −11.2 eV, and can pull its centre too, which comes out at −4.87 eV, so neither is given as a value.", "Within 1.5 eV of the Fermi level the density of states, per eV and atom and averaged over about 0.1 eV, is highest (0.82) at −1.00 eV. Unaveraged, it is under 0.002, as in a gap or a very light band, from about +0.53 to +1.63 eV."]}, "run_times": {"this_property": ["Our DFT code, r²SCAN single point with density of states (8 atoms, 7×7×7 k-mesh, 13×13×13 k-mesh for the density of states): 48 s on 16 vCPUs (Intel Xeon)."]}}